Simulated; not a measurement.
{"formula": "Sr5Pt2Sn", "space_group": "I4/mcm", "property": "plasma frequency and Fermi velocity", "method": {"name": "r²SCAN", "program": "The DFT code and BoltzTraP2 26.3.1", "known_error": "In our tests on 28 metals, its plasma frequencies missed the measured ones by 13% in the median and were mostly too high, most of all in the magnets Fe and FeSn, at 1.7 and 2.6 times the measured."}, "notes": ["BoltzTraP2 interpolated the bands from 301 irreducible k-points. The sums over the Fermi surface are at 300 K, without spin–orbit coupling. The plasma frequency is Drude's, unscreened. All electrons are taken to have one mean free path λ, which isn't calculated. Correlations that make electrons heavier are left out."], "values": {"plasma_frequency_eV": 1.78, "rms_fermi_velocity_1e5_m_per_s": 2.85, "resistivity_times_mean_free_path_1e-16_ohm_m2": 46.7, "lowest_plasma_frequency_eV": 1.75, "highest_plasma_frequency_eV": 1.8, "resistivity_times_mean_free_path_along_best_axis_1e-16_ohm_m2": 46.5, "resistivity_times_mean_free_path_along_worst_axis_1e-16_ohm_m2": 47.0}, "structure": {"cell": {"a": 8.253, "c": 15.346}, "sites": [["Sr", "4c", 0, 0, 0], ["Sr", "16l", 0.1725, 0.6725, 0.1343], ["Pt", "8h", 0.3807, 0.8807, 0], ["Sn", "4a", 0, 0, 0.25]], "relaxed_in": "r²SCAN", "starting_structure": "a calculated one from the Alexandria database"}, "ground_state": {"method": "r²SCAN", "program": "dft", "energy_above_hull_meV_per_atom": 0, "magnetic_order": "none"}, "notes_on_the_results": {"notes": ["The plasma frequency is 1.80 eV in the ab plane and 1.75 along c, with a root mean square of 1.78. On their own k-mesh, these sums have 0.49 states per eV and atom at the Fermi level.", "The resistivity times λ is 46.5 × 10⁻¹⁶ Ω m² in the ab plane and 47.0 along c, with a harmonic mean of 46.7."]}, "run_times": {"this_property": ["r²SCAN single point with band energies, 7 runs (16 atoms, 5×5×5 k-mesh): from 12 s (bands at 20 k-points) to 49 s (bands at 320 k-points) on 16 vCPUs (AMD EPYC), summing to 3.8 min.", "BoltzTraP2, band interpolation and Boltzmann transport, 4 runs (16 atoms, 6 bands): from 2 s (20 irreducible k-points) to 3 s (301 irreducible k-points) on 4 vCPUs (AMD EPYC), summing to 11 s.", "Together these used 61 vCPU-minutes."]}}